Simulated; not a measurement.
{"series": "Ions by the loss of X from B(NCO)X2, in the gas", "what_changes": "the ligand X", "about": "These values are gathered from the members' own records, and the series may have further members that aren't given here. A pair of members is compared in the methods that have both. The methods disagree on it if two put it in opposite orders, each by more than any stated margin, and it's otherwise too close to tell if one is within that margin. Signs are counted likewise. A percentage is null where the mean size is within the margin. Agreement between methods doesn't show that they're right.", "quantities": [{"quantity": "the threshold at 0 K of dissociative attachment, with the electron on what is lost, in eV", "methods_and_checks": ["A threshold is the least energy that an electron has to bring for the parts at rest, with no barrier or resonance calculated, and a negative one means that the step gives out energy. Single points in PySCF, in a triple-zeta basis with diffuse functions (quadruple zeta for CCSD(T)), on ωB97X-D3(BJ) structures, with a shared spin–orbit shift and, unless the value is vertical, zero-point energy. A member may never have been made. Each ion has the lowest form that any start reached. Other isomers weren't searched for, and may lie lower. Thresholds of attachment aren't checked against measurements."], "members": [{"member": "e⁻ + BH2(NCO) → BH(NCO) + H⁻ (X = H)", "ωB97M-V": 3.63, "PBE0-D3(BJ)": 3.58, "r²SCAN-D4": 3.43, "B2GP-PLYP-D3(BJ)": 3.79, "CCSD(T)": 3.65}, {"member": "e⁻ + BMe2(NCO) → BMe(NCO) + CH3⁻ (X = Me)", "ωB97M-V": 4.39, "PBE0-D3(BJ)": 4.32, "r²SCAN-D4": 4.14, "B2GP-PLYP-D3(BJ)": 4.35, "CCSD(T)": 4.32}, {"member": "e⁻ + BCl2(NCO) → BCl(NCO) + Cl⁻ (X = Cl)", "ωB97M-V": 1.58, "PBE0-D3(BJ)": 1.48, "r²SCAN-D4": 1.36, "B2GP-PLYP-D3(BJ)": 1.5, "CCSD(T)": 1.54}], "agreement": {"margin": 0.05, "all methods": {"on_each_member's_sign": {"agree": 3, "disagree": 0}, "on_each_pair's_order": {"agree": 3, "disagree": 0}}, "PBE0-D3(BJ) against ωB97M-V": {"on_each_member's_sign": {"agree": 3, "disagree": 0}, "on_each_pair's_order": {"agree": 3, "disagree": 0}, "mean_difference": -0.0733, "mean_absolute_difference_as_percent_of_the_mean_size": 2.3, "mean_absolute_difference_in_changes_between_members_as_percent_of_their_mean_size": 1.8}, "r²SCAN-D4 against ωB97M-V": {"on_each_member's_sign": {"agree": 3, "disagree": 0}, "on_each_pair's_order": {"agree": 3, "disagree": 0}, "mean_difference": -0.223, "mean_absolute_difference_as_percent_of_the_mean_size": 7.0, "mean_absolute_difference_in_changes_between_members_as_percent_of_their_mean_size": 1.8}, "B2GP-PLYP-D3(BJ) against ωB97M-V": {"on_each_member's_sign": {"agree": 3, "disagree": 0}, "on_each_pair's_order": {"agree": 3, "disagree": 0}, "mean_difference": 0.0133, "mean_absolute_difference_as_percent_of_the_mean_size": 2.9, "mean_absolute_difference_in_changes_between_members_as_percent_of_their_mean_size": 8.5}, "CCSD(T) against ωB97M-V": {"on_each_member's_sign": {"agree": 3, "disagree": 0}, "on_each_pair's_order": {"agree": 3, "disagree": 0}, "mean_difference": -0.03, "mean_absolute_difference_as_percent_of_the_mean_size": 1.4, "mean_absolute_difference_in_changes_between_members_as_percent_of_their_mean_size": 3.2}}}, {"quantity": "the threshold at 0 K of dissociative ionisation, in eV", "methods_and_checks": ["A threshold is the least energy that an electron has to bring for the parts at rest, with no barrier or resonance calculated, and a negative one means that the step gives out energy. Single points in PySCF, in a triple-zeta basis with diffuse functions (quadruple zeta for CCSD(T)), on ωB97X-D3(BJ) structures, with a shared spin–orbit shift and, unless the value is vertical, zero-point energy. A member may never have been made. Each ion has the lowest form that any start reached. Other isomers weren't searched for, and may lie lower. The check that follows covers only the members that are marked as within it. On 16 measured thresholds of dissociative ionisation (of halomethanes, three hydrides and three carbonyls), ωB97M-V is off by a mean of 0.25 eV (2.1%), which passes the limit of 3% that was set beforehand, as do its trends."], "members": [{"member": "e⁻ + BH2(NCO) → BH(NCO)⁺ + H + 2 e⁻ (X = H)", "ωB97M-V": 11.23, "PBE0-D3(BJ)": 11.28, "r²SCAN-D4": 11.32, "B2GP-PLYP-D3(BJ)": 11.22, "CCSD(T)": 11.32}, {"member": "e⁻ + BMe2(NCO) → BMe(NCO)⁺ + CH3 + 2 e⁻ (X = Me)", "ωB97M-V": 10.53, "PBE0-D3(BJ)": 10.57, "r²SCAN-D4": 10.4, "B2GP-PLYP-D3(BJ)": 10.49, "CCSD(T)": 10.63}, {"member": "e⁻ + BCl2(NCO) → BCl(NCO)⁺ + Cl + 2 e⁻ (X = Cl)", "ωB97M-V": 11.95, "PBE0-D3(BJ)": 12.03, "r²SCAN-D4": 12.02, "B2GP-PLYP-D3(BJ)": 11.9, "CCSD(T)": 12.01}], "agreement": {"margin": 0.05, "all methods": {"on_each_member's_sign": {"agree": 3, "disagree": 0}, "on_each_pair's_order": {"agree": 3, "disagree": 0}}, "PBE0-D3(BJ) against ωB97M-V": {"on_each_member's_sign": {"agree": 3, "disagree": 0}, "on_each_pair's_order": {"agree": 3, "disagree": 0}, "mean_difference": 0.0567, "mean_absolute_difference_as_percent_of_the_mean_size": 0.5, "mean_absolute_difference_in_changes_between_members_as_percent_of_their_mean_size": 2.8}, "r²SCAN-D4 against ωB97M-V": {"on_each_member's_sign": {"agree": 3, "disagree": 0}, "on_each_pair's_order": {"agree": 3, "disagree": 0}, "mean_difference": 0.01, "mean_absolute_difference_as_percent_of_the_mean_size": 0.9, "mean_absolute_difference_in_changes_between_members_as_percent_of_their_mean_size": 15.5}, "B2GP-PLYP-D3(BJ) against ωB97M-V": {"on_each_member's_sign": {"agree": 3, "disagree": 0}, "on_each_pair's_order": {"agree": 3, "disagree": 0}, "mean_difference": -0.0333, "mean_absolute_difference_as_percent_of_the_mean_size": 0.3, "mean_absolute_difference_in_changes_between_members_as_percent_of_their_mean_size": 2.8}, "CCSD(T) against ωB97M-V": {"on_each_member's_sign": {"agree": 3, "disagree": 0}, "on_each_pair's_order": {"agree": 3, "disagree": 0}, "mean_difference": 0.0833, "mean_absolute_difference_as_percent_of_the_mean_size": 0.7, "mean_absolute_difference_in_changes_between_members_as_percent_of_their_mean_size": 2.8}}}, {"quantity": "the threshold at 0 K of dissociative attachment, with the electron on what remains, in eV", "methods_and_checks": ["A threshold is the least energy that an electron has to bring for the parts at rest, with no barrier or resonance calculated, and a negative one means that the step gives out energy. Single points in PySCF, in a triple-zeta basis with diffuse functions (quadruple zeta for CCSD(T)), on ωB97X-D3(BJ) structures, with a shared spin–orbit shift and, unless the value is vertical, zero-point energy. A member may never have been made. Each ion has the lowest form that any start reached. Other isomers weren't searched for, and may lie lower. Thresholds of attachment aren't checked against measurements."], "members": [{"member": "e⁻ + BH2(NCO) → BH(NCO)⁻ + H (X = H)", "note": "The methods disagree on the spin of BH(NCO)⁻: the triplet is lower in r²SCAN-D4, by up to 0.12 eV. The relaxed BH(NCO)⁻ is taken as the singlet in every method.", "ωB97M-V": 3.73, "PBE0-D3(BJ)": 3.67, "r²SCAN-D4": 3.69, "B2GP-PLYP-D3(BJ)": 3.77, "CCSD(T)": 3.65}, {"member": "e⁻ + BMe2(NCO) → BMe(NCO)⁻ + CH3 (X = Me)", "ωB97M-V": 3.83, "PBE0-D3(BJ)": 3.83, "r²SCAN-D4": 3.67, "B2GP-PLYP-D3(BJ)": 3.8, "CCSD(T)": 3.69}, {"member": "e⁻ + BCl2(NCO) → BCl(NCO)⁻ + Cl (X = Cl)", "ωB97M-V": 3.82, "PBE0-D3(BJ)": 3.9, "r²SCAN-D4": 3.9, "B2GP-PLYP-D3(BJ)": 3.82, "CCSD(T)": 3.68}], "agreement": {"margin": 0.05, "all methods": {"on_each_member's_sign": {"agree": 3, "disagree": 0}, "on_each_pair's_order": {"agree": 0, "disagree": 0, "too_close_to_tell": 3}}, "PBE0-D3(BJ) against ωB97M-V": {"on_each_member's_sign": {"agree": 3, "disagree": 0}, "on_each_pair's_order": {"agree": 2, "disagree": 0, "too_close_to_tell": 1}, "mean_difference": 0.00667, "mean_absolute_difference_as_percent_of_the_mean_size": 1.2, "mean_absolute_difference_in_changes_between_members_as_percent_of_their_mean_size": 140.0}, "r²SCAN-D4 against ωB97M-V": {"on_each_member's_sign": {"agree": 3, "disagree": 0}, "on_each_pair's_order": {"agree": 1, "disagree": 0, "too_close_to_tell": 2}, "mean_difference": -0.04, "mean_absolute_difference_as_percent_of_the_mean_size": 2.5, "mean_absolute_difference_in_changes_between_members_as_percent_of_their_mean_size": 240.0}, "B2GP-PLYP-D3(BJ) against ωB97M-V": {"on_each_member's_sign": {"agree": 3, "disagree": 0}, "on_each_pair's_order": {"agree": 0, "disagree": 0, "too_close_to_tell": 3}, "mean_difference": 0.00333, "mean_absolute_difference_as_percent_of_the_mean_size": 0.6, "mean_absolute_difference_in_changes_between_members_as_percent_of_their_mean_size": 70.0}, "CCSD(T) against ωB97M-V": {"on_each_member's_sign": {"agree": 3, "disagree": 0}, "on_each_pair's_order": {"agree": 0, "disagree": 0, "too_close_to_tell": 3}, "mean_difference": -0.12, "mean_absolute_difference_as_percent_of_the_mean_size": 3.2, "mean_absolute_difference_in_changes_between_members_as_percent_of_their_mean_size": 60.0}}}]}